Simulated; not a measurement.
{"formula": "KCl", "space_group": "Fm-3m", "property": "the elastic constants, and the bulk, shear and Young's moduli, in a hybrid", "method": {"name": "small strains in a hybrid, starting from the crystal as relaxed in r²SCAN0", "program": "dft", "run_in": "r²SCAN0", "as_run": ["The DFT code strained the relaxed crystal in r²SCAN0. Its stresses are corrected for a coarse k-mesh by runs of r²SCAN."], "in_general": "The crystal is strained slightly along each independent direction, in the hybrid that relaxed it and its own magnetic order. Each cell's atoms are relaxed on a coarse k-mesh, and r²SCAN's change of stress on a fine one corrects for that, except in a magnetic or correlated insulator, or where a strain nearly closes r²SCAN's gap. The moduli are Hill's means at 0 K. The DFT code relaxes the crystal and each strained cell's atoms, and gives the stresses. Our own scripts combine them and fit the constants."}, "notes": ["The DFT code strained the relaxed crystal in r²SCAN0. Its stresses are corrected for a coarse k-mesh by runs of r²SCAN."], "structure": {"cell": {"a": 6.291}, "sites": [["K", "4a", 0, 0, 0], ["Cl", "4b", 0.5, 0.5, 0.5]], "relaxed_in": "r²SCAN0", "starting_structure": "a measured one from the Crystallography Open Database"}, "values": {"bulk_modulus_in_GPa": 19, "shear_modulus_in_GPa": 11, "Young's_modulus_in_GPa": 27}, "notes_on_the_results": {"notes": ["Elastic constants in GPa (atoms relaxed under strains of about 1%): C₁₁ = 45.3, C₁₂ = 5.9, C₄₄ = 6.7.", "A polycrystal, by Hill's mean: bulk modulus 19.0 GPa, shear modulus 10.5 GPa, Young's modulus 26.6 GPa, Poisson's ratio 0.27.", "Held at the hybrid's lattice and not its own, and with its atoms relaxed, r²SCAN gives a bulk modulus of 19.3 GPa and a shear modulus of 10.4 GPa."]}, "run_times": {"this_calculation": ["r²SCAN relaxation in a fixed cell for the elastic constants, 3 runs (2 atoms, 7×7×7 k-mesh, 1 step): 2 to 4 s each on 4 vCPUs, summing to 10 s.", "r²SCAN0 relaxation in a fixed cell for the elastic constants, 2 runs (2 atoms, 4×4×4 k-mesh, 1 step): 10 to 12 s each on 16 vCPUs (AMD EPYC).", "r²SCAN single point for the elastic constants, 4 runs (2 atoms): from 1 s (4×4×4 k-mesh) to 3 s (7×7×7 k-mesh) on 4 vCPUs, summing to 9 s.", "Together these used 7.1 vCPU-minutes."]}}